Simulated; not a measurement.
{"formula": "Ni2Pt", "space_group": "P-1", "property": "magnetic ground state among collinear orders", "method": {"name": "r²SCAN", "program": "dft", "known_error": "On metals of V to Ni other than oxides and halides in our tests, it told rightly whether a magnet has a net moment or is an antiferromagnet in 82 of 96, made strong magnets' net moments 14% too large on average, and gave moments to 13 of 22 that have no magnetic order. Its competing phases and elements may have used any of our builds. Put on one zero, their energies agreed within 0.13 meV per atom in nine of ten, but about one magnetic run in fifty ended in another state."}, "notes": ["The moments are spins alone, and a site's is that within a sphere whose radius is about 0.4 of its atom's shortest bond.", "A label such as Ni1 counts that element's sites, in the structure's order.", "The values with spin–orbit coupling rest on a further run, with no atom moved and the spins started along c. All the others leave it out.", "Moments that are too large can reverse the polarisation's sign, as they do in iron.", "In our tests r²SCAN made most magnetic metals' net moments too large, a few by over half. A weak moment can be several times too large, and even a large one may not be real."], "caution": "Some of these results are doubtful; see the notes after them.", "values": {"magnetic_order": "ferromagnetic", "kind_of_order_is_decided_in_this_method": true, "net_moment_μB_per_formula_unit": 1.98, "magnetisation_T": 0.62, "site_moments_μB": {"Ni1": 0.92, "Ni2": 0.88, "Ni3": 0.9, "Ni4": 0.86, "Pt1": 0.34, "Pt2": 0.38}, "spin_polarisation_at_fermi_level_percent": -75, "with_spin_orbit": {"sizes_of_spin_moments_μB": {"Ni": 0.87, "Pt": 0.35}, "net_spin_moment_μB_per_formula_unit": 1.93}, "without_it_on_the_same_k_points": {"sizes_of_spin_moments_μB": {"Ni": 0.89, "Pt": 0.36}, "net_spin_moment_μB_per_formula_unit": 1.97}, "list_of_orders": [{"order": "parallel spins", "energy_meV_per_magnetic_atom": 0}, {"order": "spins opposed in none of the Ni1–Ni1 pairs at 2.48 Å, none of the Ni3–Pt2 pairs at 2.55 Å, all of the Ni2–Ni2 pairs at 2.56 Å, none of the Ni3–Ni3 pairs at 2.58 Å and none of the Ni3–Ni4 pairs at 2.60 Å (0.2 μB on Pt)", "energy_meV_per_magnetic_atom": 38}, {"order": "spins opposed in none of the Ni1–Ni1 pairs at 2.48 Å, all of the Ni3–Pt2 pairs at 2.55 Å, none of the Ni2–Ni2 pairs at 2.56 Å, all of the Ni3–Ni3 pairs at 2.58 Å and all of the Ni3–Ni4 pairs at 2.60 Å (0.2 μB on only half of the Pt)", "energy_meV_per_magnetic_atom": 47}, {"order": "spins opposed in all of the Ni1–Ni1 pairs at 2.48 Å, all of the Ni3–Pt2 pairs at 2.55 Å, none of the Ni2–Ni2 pairs at 2.56 Å, all of the Ni3–Ni3 pairs at 2.58 Å and none of the Ni3–Ni4 pairs at 2.60 Å", "energy_meV_per_magnetic_atom": 64}]}, "structure": {"cell": {"a": 4.492, "b": 5.178, "c": 6.873, "alpha": 78.66, "beta": 77.57, "gamma": 73.13}, "sites": [["Ni", "2i", 0.2405, 0.0777, 0.4209], ["Ni", "2i", 0.2427, 0.9166, 0.0868], ["Ni", "2i", 0.2472, 0.5872, 0.4207], ["Ni", "2i", 0.2504, 0.7503, 0.7389], ["Pt", "2i", 0.2554, 0.404, 0.0954], ["Pt", "2i", 0.261, 0.2386, 0.7402]], "relaxed_in": "r²SCAN", "starting_structure": "a calculated one from the Alexandria database"}, "ground_state": {"method": "r²SCAN", "program": "dft", "energy_above_hull_meV_per_atom": 27}, "notes_on_the_results": {"notes": ["By their coarse meshes of k-points, the list's energies can be several meV off.", "The polarisation is averaged over about 0.1 eV, and is negative since it favours the minority spin.", "Another structure of this formula, one from Alexandria in space group Cmcm, lies 20 meV per atom below the crystal.", "This is the lowest state found from 47 collinear starts. The list's distances and energies, per Ni, are from rougher runs with fewer k-points, on the structure relaxed from parallel spins. With the two compared states relaxed and with the full k-points, the best other state lies 33 meV per Ni higher. The list leaves out further states, from +60 up."]}}